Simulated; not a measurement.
{"series": "elimination from an adsorbed fragment, as the top layers change (reaction: SiH₂* → Si* + H₂(g); crystal: Si; face: (001)-2×1; cover of the other sites: none; site: the two atoms of one dimer, bridged)", "what_changes": "the top layers", "about": "These values are gathered from the members' own records, and the series may have further members that aren't given here. A pair of members is compared in the methods that have both. The methods disagree on it if two put it in opposite orders, each by more than any stated margin, and it's otherwise too close to tell if one is within that margin. Signs are counted likewise. A percentage is null where the mean size is within the margin. Agreement between methods doesn't show that they're right.", "quantities": [{"quantity": "the barrier from the lowest earlier minimum on the surface to the saddle, in eV", "methods_and_checks": ["Plane-wave PAW DFT on slabs in the DFT code, with no zero-point terms. A learned potential proposed the structures, r²SCAN+rVV10 converged them, and any other method is a single point on those. This sort of step hasn't been checked against measurements. Where 17 of our saddles' energies from the gas were set against experiments, mostly for small molecules on silicon and metals, r²SCAN+rVV10 was off by 0.38 eV on average (70% of their mean size), and too low in 16. On the same structures the error was 0.30 eV (55%) in rev-vdW-DF2, 0.28 eV (51%) in RPBE. RPBE has no dispersion term, so can put a state that dispersion binds, as it does a large adsorbed molecule, far too high. The methods' agreement is therefore also counted without it."], "members": [{"member": "the crystal's own, bridging the two atoms of one dimer (Si and Si)", "note": "Its own record lists a doubt.", "r²SCAN+rVV10": 1.78, "HSE06-D3(BJ)": 1.72, "rev-vdW-DF2": 1.56, "RPBE": 1.59}, {"member": "with its top layer of Ge, bridging the two atoms of one dimer (Ge and Ge)", "note": "Its own record lists a doubt.", "r²SCAN+rVV10": 1.74, "HSE06-D3(BJ)": 1.79, "rev-vdW-DF2": 1.66, "RPBE": 1.68}], "agreement": {"margin": 0.03, "all methods but RPBE": {"on_each_member's_sign": {"agree": 2, "disagree": 0}, "on_each_pair's_order": {"agree": 0, "disagree": 1}}, "all methods": {"on_each_member's_sign": {"agree": 2, "disagree": 0}, "on_each_pair's_order": {"agree": 0, "disagree": 1}}, "HSE06-D3(BJ) against r²SCAN+rVV10": {"on_each_member's_sign": {"agree": 2, "disagree": 0}, "on_each_pair's_order": {"agree": 0, "disagree": 1}, "mean_difference": -0.005, "mean_absolute_difference_as_percent_of_the_mean_size": 3.1, "mean_absolute_difference_in_changes_between_members_as_percent_of_their_mean_size": 275.0}, "rev-vdW-DF2 against r²SCAN+rVV10": {"on_each_member's_sign": {"agree": 2, "disagree": 0}, "on_each_pair's_order": {"agree": 0, "disagree": 1}, "mean_difference": -0.15, "mean_absolute_difference_as_percent_of_the_mean_size": 8.5, "mean_absolute_difference_in_changes_between_members_as_percent_of_their_mean_size": 350.0}, "RPBE against r²SCAN+rVV10": {"on_each_member's_sign": {"agree": 2, "disagree": 0}, "on_each_pair's_order": {"agree": 0, "disagree": 1}, "mean_difference": -0.125, "mean_absolute_difference_as_percent_of_the_mean_size": 7.1, "mean_absolute_difference_in_changes_between_members_as_percent_of_their_mean_size": 325.0}}}, {"quantity": "the largest rise on the whole way from the reactants to the products, any desorption included, in eV", "methods_and_checks": ["Plane-wave PAW DFT on slabs in the DFT code, with no zero-point terms. A learned potential proposed the structures, r²SCAN+rVV10 converged them, and any other method is a single point on those. This sort of step hasn't been checked against measurements. Where 17 of our saddles' energies from the gas were set against experiments, mostly for small molecules on silicon and metals, r²SCAN+rVV10 was off by 0.38 eV on average (70% of their mean size), and too low in 16. On the same structures the error was 0.30 eV (55%) in rev-vdW-DF2, 0.28 eV (51%) in RPBE. RPBE has no dispersion term, so can put a state that dispersion binds, as it does a large adsorbed molecule, far too high. The methods' agreement is therefore also counted without it."], "members": [{"member": "the crystal's own, bridging the two atoms of one dimer (Si and Si)", "note": "Its own record lists a doubt.", "r²SCAN+rVV10": 1.78, "HSE06-D3(BJ)": 1.72, "rev-vdW-DF2": 1.56, "RPBE": 1.59}, {"member": "with its top layer of Ge, bridging the two atoms of one dimer (Ge and Ge)", "note": "Its own record lists a doubt.", "r²SCAN+rVV10": 1.74, "HSE06-D3(BJ)": 1.79, "rev-vdW-DF2": 1.66, "RPBE": 1.68}], "agreement": {"margin": 0.03, "all methods but RPBE": {"on_each_member's_sign": {"agree": 2, "disagree": 0}, "on_each_pair's_order": {"agree": 0, "disagree": 1}}, "all methods": {"on_each_member's_sign": {"agree": 2, "disagree": 0}, "on_each_pair's_order": {"agree": 0, "disagree": 1}}, "HSE06-D3(BJ) against r²SCAN+rVV10": {"on_each_member's_sign": {"agree": 2, "disagree": 0}, "on_each_pair's_order": {"agree": 0, "disagree": 1}, "mean_difference": -0.005, "mean_absolute_difference_as_percent_of_the_mean_size": 3.1, "mean_absolute_difference_in_changes_between_members_as_percent_of_their_mean_size": 275.0}, "rev-vdW-DF2 against r²SCAN+rVV10": {"on_each_member's_sign": {"agree": 2, "disagree": 0}, "on_each_pair's_order": {"agree": 0, "disagree": 1}, "mean_difference": -0.15, "mean_absolute_difference_as_percent_of_the_mean_size": 8.5, "mean_absolute_difference_in_changes_between_members_as_percent_of_their_mean_size": 350.0}, "RPBE against r²SCAN+rVV10": {"on_each_member's_sign": {"agree": 2, "disagree": 0}, "on_each_pair's_order": {"agree": 0, "disagree": 1}, "mean_difference": -0.125, "mean_absolute_difference_as_percent_of_the_mean_size": 7.1, "mean_absolute_difference_in_changes_between_members_as_percent_of_their_mean_size": 325.0}}}, {"quantity": "the reaction energy, in eV", "methods_and_checks": ["Plane-wave PAW DFT on slabs in the DFT code, with no zero-point terms. A learned potential proposed the structures, r²SCAN+rVV10 converged them, and any other method is a single point on those. This sort of step hasn't been checked against measurements. Where 17 of our saddles' energies from the gas were set against experiments, mostly for small molecules on silicon and metals, r²SCAN+rVV10 was off by 0.38 eV on average (70% of their mean size), and too low in 16. On the same structures the error was 0.30 eV (55%) in rev-vdW-DF2, 0.28 eV (51%) in RPBE. RPBE has no dispersion term, so can put a state that dispersion binds, as it does a large adsorbed molecule, far too high. The methods' agreement is therefore also counted without it."], "members": [{"member": "the crystal's own, bridging the two atoms of one dimer (Si and Si)", "note": "Its own record lists a doubt.", "r²SCAN+rVV10": 1.74, "HSE06-D3(BJ)": 1.73, "rev-vdW-DF2": 1.4, "RPBE": 1.33}, {"member": "with its top layer of Ge, bridging the two atoms of one dimer (Ge and Ge)", "note": "Its own record lists a doubt.", "r²SCAN+rVV10": 1.53, "HSE06-D3(BJ)": 1.57, "rev-vdW-DF2": 1.24, "RPBE": 1.16}], "agreement": {"margin": 0.03, "all methods but RPBE": {"on_each_member's_sign": {"agree": 2, "disagree": 0}, "on_each_pair's_order": {"agree": 1, "disagree": 0}}, "all methods": {"on_each_member's_sign": {"agree": 2, "disagree": 0}, "on_each_pair's_order": {"agree": 1, "disagree": 0}}, "HSE06-D3(BJ) against r²SCAN+rVV10": {"on_each_member's_sign": {"agree": 2, "disagree": 0}, "on_each_pair's_order": {"agree": 1, "disagree": 0}, "mean_difference": 0.015, "mean_absolute_difference_as_percent_of_the_mean_size": 1.5, "mean_absolute_difference_in_changes_between_members_as_percent_of_their_mean_size": 23.8}, "rev-vdW-DF2 against r²SCAN+rVV10": {"on_each_member's_sign": {"agree": 2, "disagree": 0}, "on_each_pair's_order": {"agree": 1, "disagree": 0}, "mean_difference": -0.315, "mean_absolute_difference_as_percent_of_the_mean_size": 19.3, "mean_absolute_difference_in_changes_between_members_as_percent_of_their_mean_size": 23.8}, "RPBE against r²SCAN+rVV10": {"on_each_member's_sign": {"agree": 2, "disagree": 0}, "on_each_pair's_order": {"agree": 1, "disagree": 0}, "mean_difference": -0.39, "mean_absolute_difference_as_percent_of_the_mean_size": 23.9, "mean_absolute_difference_in_changes_between_members_as_percent_of_their_mean_size": 19.0}}}]}